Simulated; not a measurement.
{"formula": "MnPd15Sb4", "space_group": "P4/mmm", "property": "magnetic ground state among collinear orders", "method": {"name": "r²SCAN", "program": "dft", "known_error": "On metals of V to Ni other than oxides and halides in our tests, it told rightly whether a magnet has a net moment or is an antiferromagnet in 82 of 96, made strong magnets' net moments 14% too large on average, and gave moments to 13 of 22 that have no magnetic order. Its competing phases and elements may have used any of our builds. Put on one zero, their energies agreed within 0.13 meV per atom in nine of ten, but about one magnetic run in fifty ended in another state."}, "notes": ["The moments are spins alone, and a site's is that within a sphere whose radius is about 0.4 of its atom's shortest bond.", "A label such as Pd1 counts that element's sites, in the structure's order.", "The values with spin–orbit coupling rest on a further run, with no atom moved and the spins started along c. All the others leave it out.", "Moments that are too large can reverse the polarisation's sign, as they do in iron.", "In our tests r²SCAN made most magnetic metals' net moments too large, a few by over half. A weak moment can be several times too large, and even a large one may not be real."], "caution": "Some of these results are doubtful; see the notes after them.", "structure": {"cell": {"a": 4.012, "c": 19.867}, "sites": [["Mn", "1a", 0, 0, 0], ["Pd", "1c", 0.5, 0.5, 0], ["Pd", "2e", 0, 0.5, 0.5], ["Pd", "2h", 0.5, 0.5, 0.2001], ["Pd", "2h", 0.5, 0.5, 0.3998], ["Pd", "4i", 0, 0.5, 0.0964], ["Pd", "4i", 0, 0.5, 0.2986], ["Sb", "2g", 0, 0, 0.1905], ["Sb", "2g", 0, 0, 0.3972]], "relaxed_in": "r²SCAN", "starting_structure": "a calculated one from the Alexandria database"}, "values": {"magnetic_order": "ferromagnetic", "kind_of_order_is_decided_in_this_method": false, "net_moment_μB_per_formula_unit": 4.86, "magnetisation_T": 0.18, "site_moments_μB": {"Mn": 4.28, "Pd1": 0.12, "Pd3": 0.04, "Pd5": 0.07}, "spin_polarisation_at_fermi_level_percent": -5, "with_spin_orbit": {"sizes_of_spin_moments_μB": {"Mn": 4.28}, "net_spin_moment_μB_per_formula_unit": 4.89}, "without_it_on_the_same_k_points": {"sizes_of_spin_moments_μB": {"Mn": 4.28}, "net_spin_moment_μB_per_formula_unit": 4.9}, "list_of_orders": [{"order": "spins opposed in none of the Mn–Mn pairs at 4.01 Å and all at 19.87 Å", "energy_meV_per_magnetic_atom": -1.9}, {"order": "parallel spins", "energy_meV_per_magnetic_atom": 0}, {"order": "spins opposed in half of the Mn–Mn pairs at 4.01 Å and none at 19.87 Å", "energy_meV_per_magnetic_atom": 10.5}, {"order": "spins opposed in half of the Mn–Mn pairs at 4.01 Å and half at 19.87 Å", "energy_meV_per_magnetic_atom": 10.5}, {"order": "spins opposed in all of the Mn–Mn pairs at 4.01 Å and all at 19.87 Å", "energy_meV_per_magnetic_atom": 31}]}, "ground_state": {"method": "r²SCAN", "program": "dft", "energy_above_hull_meV_per_atom": 38}, "notes_on_the_results": {"notes": ["By their coarse meshes of k-points, the list's energies can be several meV off.", "The polarisation is averaged over about 0.1 eV, and is negative since it favours the minority spin.", "The magnetic order is undecided, since the lowest states are too close to rank with confidence. One of them has opposed spins and no net moment, and the values are for another.", "This is the lowest state found from seven collinear starts. The list's distances and energies, per Mn, are from rougher runs with fewer k-points, on the structure relaxed from parallel spins. With the full k-points, and relaxed only where that promised a gain, the best other state lies 0.6 meV per Mn higher. The list leaves out further states, from +11.3 up."]}}